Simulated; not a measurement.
{"subject": "Diffusion of one Cu adatom at a B step (with a triangular microfacet) of Pt(111)", "series": ["Adatoms at a B step (with a triangular microfacet) of Pt(111), in which the adatom changes", "Cu adatoms at a B step (with a triangular microfacet) of metals' close-packed faces, in which the substrate's metal changes"], "substrate": "The cell has Pt₉₆ and one adatom, in 11.08 × 13.00 Å at 90°, and is 25.1 Å high. It was cut from the fcc crystal (a = 3.918 Å in PBEsol), with close-packed rows along x, and its lowest 48 atoms are held. The slab is the vicinal (3 3 2) face, whose straight steps have no kinks and lie only five or six rows apart. The clean slab was relaxed in each semilocal method, also from one random shake, which found nothing lower by over 0.02 eV. No other reconstruction was tried, whatever the real face does.", "method": {"PBEsol": "Plane-wave PAW in the DFT code, with a cutoff of 420 eV (the middle of a smooth one), 3 × 3 k-points centred on Γ, Gaussian smearing of 0.15 eV extrapolated to zero, and a dipole correction. Sites and saddles were run without spin, unless a test of each found a lower magnetic state. Each site and saddle is converged to 0.03 eV/Å on DFT's own forces, and each saddle's DFT curvature along its path is negative or nearly zero, unless a doubt says otherwise. Forces had an SCF tolerance of 1e-6 eV an atom, which is looser than the default. Each energy had the default, and the program's search for lower electronic states. In a magnetic slab that search keeps the order of the slab's moments.", "r²SCAN+rVV10": "Converged in the same way at its own lattice constant (+0.2%), with a cutoff of 570 eV. Its points began at PBEsol's, and it had no search of its own for other sites or paths.", "RPBE": "Converged in the same way at its own lattice constant (+1.9%), with a cutoff of 420 eV. Its points began at PBEsol's, and it had no search of its own for other sites or paths.", "search": "The learned potential PET-MAD-S v1.6.0 and then PET-OMAD-S v1.0.0, corrected to this case's 27 PBEsol points, proposed the structures. From 18 unlike places it found 8 sites and traced 7 paths between sites, and 3 exchanges with one surface atom, of which DFT followed the lowest if it came within about 0.6 eV of the hops. Every energy here is DFT's, but which sites a saddle joins, and the stability of each point in other directions, rest on that corrected potential.", "left_out": "The energies have no zero-point or thermal part, and no spin–orbit coupling. The cell is neutral, and the surface has no defects but those named."}, "known_errors": ["Against 5 measured barriers along steps, r²SCAN+rVV10's median error is 35% (0.27 eV), and against 10 measured Ehrlich–Schwoebel barriers it is 0.15 eV (120% of their mean size), with 0.68 eV the worst. PBEsol's are 39% and 136%, and RPBE's 30% and 98%. Always guessing the median measured value would err by 18% and 0.05 eV (44%), so both miss our marks. It was noticed afterwards that one measured descent probably counts from a trap at the step's brink. Counted so, r²SCAN+rVV10's median error falls to 0.10 eV (85%), which still misses. Real steps have kinks, at which descent can be easier. On flat faces, mostly of metals, r²SCAN+rVV10's barriers have a median error of 26% against 87 measurements, which misses our mark of 20%.", "Against 26 measured adsorption energies of metal atoms, nearly all on metals, r²SCAN+rVV10's median error is 26% (0.53 eV; always guessing the measured median gives 15%), and it binds too strongly in 21. That misses our mark of 10%.", "A harder search from other starts, begun on another potential, was made for 7 random cases of this sort (1 slower one had not ended, and may do worse). It changed none of 27 barriers by over 0.03 eV, and 1 more had a value in only one of the searches. Rearranged structures are only met by chance, and it met one over 0.1 eV below the usual search's lowest in none of those cases.", "In 4 random cases at steps, one more layer with a finer k-mesh and more vacuum changed barriers by a mean of 0.02 eV (4% of their mean size) and at most 0.05 eV, and adsorption energies by a mean of 0.01 eV (1% or less of their mean size) and at most 0.01 eV. It changed one case's Ehrlich–Schwoebel barriers by more, from +0.09 to -0.06 eV by a hop, and from -0.07 to -0.16 by exchange. Wider terraces weren't tried. "], "meanings": "An adsorption energy is from the clean slab and the free atom, and is negative where the atom binds. The terrace's hop runs along the step, between the first and second rows behind the edge's own. A barrier for descending counts from the lowest site at the brink, or from the terrace's if the brink has none. An Ehrlich–Schwoebel barrier is the descent's saddle less that of the terrace's hop. In an exchange the adatom takes the place of an atom of the edge, and pushes it out to the step's foot. Exchange on the terrace and along the foot isn't covered, though on some (100) faces it is the terrace's easier move.", "doubts": ["Some of these results are doubtful; see the notes after them."], "energies_eV": {"barrier for hopping on the terrace": {"PBEsol": 0.179, "r²SCAN+rVV10": 0.182, "RPBE": 0.153}, "barrier for hopping along the step's foot": {"PBEsol": 0.323, "r²SCAN+rVV10": 0.309, "RPBE": 0.238}, "barrier for descending by a hop": {"PBEsol": 0.486, "r²SCAN+rVV10": 0.524, "RPBE": 0.379}, "Ehrlich–Schwoebel barrier, by a hop": {"PBEsol": 0.275, "r²SCAN+rVV10": 0.332, "RPBE": 0.198}, "barrier for descending by exchange": {"PBEsol": 0.858, "r²SCAN+rVV10": 0.777, "RPBE": 0.808}, "Ehrlich–Schwoebel barrier, by exchange": {"PBEsol": 0.647, "r²SCAN+rVV10": 0.585, "RPBE": 0.628}, "energy at the step's foot, from the terrace": {"PBEsol": -0.66, "RPBE": -0.462}, "adsorption energy at the step's foot": {"PBEsol": -4.138, "r²SCAN+rVV10": -4.249, "RPBE": -3.111}}, "agreement_between_methods": ["The barrier for hopping along the step's foot spans 0.085 eV among these 3 methods, or 29% of their mean size.", "The adsorption energy at the step's foot spans 1.138 eV among these 3 methods, or 30% of their mean size.", "Of descent by a hop and descent by exchange, descent by a hop is lower in PBEsol, r²SCAN+rVV10 and RPBE.", "They agree on the sign of each energy that more than one of them gives."], "rates_per_second": {"about": "At 25, 100, 250 and 400 °C, for crossing one copy of that saddle from the site that its barrier counts from, by transition-state theory with no tunnelling or recrossing. Every method takes PBEsol's prefactors, which treat the adatom alone, on a held slab, as a quantum harmonic oscillator. The prefactors haven't been checked against measurements, and an error of 0.1 eV in a barrier changes a rate 49-fold at 25 °C and 5.6-fold at 400 °C.", "hopping on the terrace": {"prefactor": "2.4e12, 2.4e12, 2.4e12, 2.4e12 (from vibrations of 3.0, 3.4 and 6.2 THz at the site, and 4.2 and 6.3 THz across the saddle)", "note": "The barrier is under 3 kT from 400 °C in RPBE. The motion is then no longer by separate hops, and the rate is only a scale.", "PBEsol": "2.3e9, 9.3e9, 4.6e10, 1.1e11", "r²SCAN+rVV10": "2.0e9, 8.5e9, 4.3e10, 1.1e11", "RPBE": "6.3e9, 2.1e10, 8.2e10, 1.7e11", "fastest_over_slowest": "3.1, 2.5, 1.9, 1.6"}, "hopping along the step's foot": {"prefactor": "2.0e12, 2.0e12, 2.0e12, 2.0e12 (from vibrations of 2.6, 4.1 and 5.9 THz at the site, and 5.1 and 6.1 THz across the saddle)", "PBEsol": "6.9e6, 8.7e7, 1.6e9, 7.7e9", "r²SCAN+rVV10": "1.2e7, 1.3e8, 2.1e9, 9.8e9", "RPBE": "1.9e8, 1.2e9, 1.0e10, 3.3e10", "fastest_over_slowest": "27, 14, 6.6, 4.3"}, "descending by a hop": {"prefactor": "2.8e12, 2.8e12, 2.8e12, 2.8e12 (from vibrations of 3.2, 3.3 and 6.2 THz at the site, and 3.9 and 6.0 THz across the saddle)", "PBEsol": "1.7e4, 7.7e5, 5.9e7, 6.5e8", "r²SCAN+rVV10": "3.9e3, 2.4e5, 2.5e7, 3.4e8", "RPBE": "1.1e6, 2.2e7, 6.3e8, 4.1e9", "fastest_over_slowest": "2.8e2, 91, 25, 12"}, "descending by exchange": {"prefactor": "2.4e12, 2.4e12, 2.4e12, 2.4e12 (assumed to be that for hopping on the terrace, so these rates may be tenfold off or more)", "PBEsol": "7.6e-3, 6.3e0, 1.3e4, 9.2e5", "r²SCAN+rVV10": "1.8e-1, 7.8e1, 8.0e4, 3.7e6", "RPBE": "5.4e-2, 3.0e1, 4.0e4, 2.2e6", "fastest_over_slowest": "23, 12, 6, 4"}}, "sites_and_saddles_in_PBEsol": {"terrace site": {"nearest_neighbours_A": "2 Pt at 2.46, 1 Pt at 2.48", "distance_beyond_the_edge's_row_A": -2.97, "height_over_the_edge's_row_A": 2.0, "most_displaced_atom_of_the_slab": "Pt, by 0.08 Å", "adatom's_Bader_charge_e": 0.35, "adatom's_Hirshfeld_moment_muB": 0.0, "change_in_the_work_function_eV": -0.4, "atoms_around_the_adatom_A": "Cu 0.00 0.00 0.00; Pt 1.45 1.02 -1.71; Pt -1.45 1.02 -1.71; Pt 0.00 -1.32 -2.10; Pt 0.00 3.28 -1.45; Pt 2.78 -1.30 -2.11; Pt -2.78 -1.30 -2.11"}, "saddle on the terrace": {"energy_over_the_terrace_site_eV": 0.179, "nearest_neighbours_A": "1 Pt at 2.40, 1 Pt at 2.41", "distance_beyond_the_edge's_row_A": -3.43, "height_over_the_edge's_row_A": 2.04, "most_displaced_atom_of_the_slab": "Pt, by 0.11 Å", "adatom's_Bader_charge_e": 0.36, "adatom's_Hirshfeld_moment_muB": 0.0, "change_in_the_work_function_eV": -0.4, "adatom's_rough_share_of_the_motion_along_the_path": 0.95, "atoms_around_the_adatom_A": "Cu 0.00 0.00 0.00; Pt 0.71 1.53 -1.71; Pt -0.77 -0.89 -2.10; Pt 2.02 -0.84 -2.00; Pt -2.10 1.42 -1.61; Pt 0.65 -3.15 -2.45; Pt -0.75 3.75 -1.40; Pt 3.45 1.46 -1.68; Pt -3.52 -0.85 -2.06"}, "site at the brink": {"energy_over_the_terrace_site_eV": -0.032, "nearest_neighbours_A": "1 Pt at 2.45, 2 Pt at 2.48", "distance_beyond_the_edge's_row_A": -0.65, "height_over_the_edge's_row_A": 1.92, "most_displaced_atom_of_the_slab": "Pt, by 0.10 Å", "adatom's_Bader_charge_e": 0.3, "adatom's_Hirshfeld_moment_muB": 0.0, "change_in_the_work_function_eV": -0.38, "atoms_around_the_adatom_A": "Cu 0.00 0.00 0.00; Pt 0.00 -1.33 -2.06; Pt 1.45 1.03 -1.73; Pt -1.45 1.03 -1.73; Pt 2.78 -1.31 -2.05; Pt -2.78 -1.31 -2.05"}, "saddle of the descent by a hop": {"energy_over_the_terrace_site_eV": 0.454, "nearest_neighbours_A": "2 Pt at 2.42", "distance_beyond_the_edge's_row_A": 1.12, "height_over_the_edge's_row_A": 1.67, "most_displaced_atom_of_the_slab": "Pt, by 0.09 Å", "adatom's_Bader_charge_e": 0.29, "adatom's_Hirshfeld_moment_muB": 0.0, "change_in_the_work_function_eV": -0.35, "adatom's_rough_share_of_the_motion_along_the_path": 0.98, "atoms_around_the_adatom_A": "Cu 0.00 0.00 0.00; Pt 1.44 -0.77 -1.78; Pt -1.44 -0.77 -1.78; Pt 0.00 0.72 -3.56; Pt 0.00 -3.04 -2.13; Pt 2.77 0.75 -3.58; Pt -2.77 0.75 -3.58; Pt 4.18 -0.79 -1.83; Pt -4.18 -0.79 -1.83"}, "saddle of the descent by exchange": {"energy_over_the_terrace_site_eV": 0.826, "nearest_neighbours_A": "1 Pt at 2.36, 1 Pt at 2.45, 1 Pt at 2.46", "distance_beyond_the_edge's_row_A": -0.75, "height_over_the_edge's_row_A": 1.35, "most_displaced_atom_of_the_slab": "Pt, by 1.15 Å, with its neighbours 1 Cu at 2.36, 2 Pt at 2.55 Å", "adatom's_Bader_charge_e": 0.32, "adatom's_Hirshfeld_moment_muB": 0.0, "change_in_the_work_function_eV": -0.14, "adatom's_rough_share_of_the_motion_along_the_path": 0.38, "atoms_around_the_adatom_A": "Cu 0.00 0.00 0.00; Pt -0.03 2.11 -1.06; Pt 1.41 -1.34 -1.50; Pt -1.44 -1.33 -1.49; Pt 2.66 1.02 -1.15; Pt -2.72 1.02 -1.15; Pt -0.02 0.11 -3.41; Pt -0.02 -3.60 -1.87"}, "site at the step's foot": {"energy_over_the_terrace_site_eV": -0.66, "nearest_neighbours_A": "1 Pt at 2.44, 2 Pt at 2.63, 2 Pt at 2.64", "distance_beyond_the_edge's_row_A": 2.34, "height_over_the_edge's_row_A": -0.11, "most_displaced_atom_of_the_slab": "Pt, by 0.25 Å", "adatom's_Bader_charge_e": 0.34, "adatom's_Hirshfeld_moment_muB": 0.0, "change_in_the_work_function_eV": -0.08, "atoms_around_the_adatom_A": "Cu 0.00 0.00 0.00; Pt 0.00 -0.85 -2.28; Pt 1.38 1.53 -1.63; Pt -1.39 1.53 -1.63; Pt 1.38 -2.23 -0.28; Pt -1.38 -2.23 -0.28; Pt 2.79 -0.76 -2.06; Pt -2.79 -0.76 -2.06; Pt 0.00 3.83 -1.32"}, "saddle along the step's foot": {"energy_over_the_terrace_site_eV": -0.337, "nearest_neighbours_A": "2 Pt at 2.42, 2 Pt at 2.64", "distance_beyond_the_edge's_row_A": 2.32, "height_over_the_edge's_row_A": -0.05, "most_displaced_atom_of_the_slab": "Pt, by 0.12 Å", "adatom's_Bader_charge_e": 0.36, "adatom's_Hirshfeld_moment_muB": 0.0, "change_in_the_work_function_eV": -0.13, "adatom's_rough_share_of_the_motion_along_the_path": 0.89, "atoms_around_the_adatom_A": "Cu 0.00 0.00 0.00; Pt 0.00 -2.40 -0.29; Pt 0.00 1.62 -1.80; Pt 1.39 -0.77 -2.11; Pt -1.39 -0.77 -2.10; Pt 2.77 -2.32 -0.34; Pt -2.78 -2.32 -0.34; Pt 2.78 1.56 -1.78; Pt -2.78 1.56 -1.78"}}, "clean_surface": {"work_function_eV": {"PBEsol": 5.6, "r²SCAN+rVV10": 5.59, "RPBE": 5.34}, "largest_Hirshfeld_moment_of_an_atom_muB": {"PBEsol": 0.0, "r²SCAN+rVV10": 0.35, "RPBE": 0.0}}, "free_atom": {"moment_muB": {"PBEsol": 1.0, "r²SCAN+rVV10": 1.0, "RPBE": 1.0}}, "notes_on_the_results": {"doubts": ["For the terrace site, saddle on the terrace, site at the brink, saddle of the descent by a hop, saddle of the descent by exchange, site at the step's foot, saddle along the step's foot and clean slab, the program warned in RPBE that it couldn't rule out a lower magnetic state.", "The clean slab is magnetic in r²SCAN+rVV10 (up to 0.35 μB on an atom), but not in PBEsol and RPBE. That magnetism may be an error of the functional, which its values then carry."]}, "run_times": ["r²SCAN+rVV10 relaxation of a bulk metal in the DFT code (1 atoms): 10 s on 8 vCPUs (AMD EPYC).", "r²SCAN+rVV10 relaxation of a clean slab (96 atoms): 3,255 s on 16 vCPUs (AMD EPYC).", "PBEsol relaxation of a bulk metal in the DFT code (1 atoms): 7 s on 8 vCPUs (AMD EPYC).", "PBEsol relaxation of a clean slab, 2 runs (96 atoms): 137 to 415 s each on 16 vCPUs (AMD EPYC).", "search for sites and paths on the learned potential PET-MAD-S v1.6.0 (97 atoms): 476 s on 8 vCPUs (AMD EPYC).", "PBEsol single points that steer the search in the DFT code, 5 runs (97 atoms): 83 to 393 s each on 16 vCPUs (AMD EPYC, Intel Xeon).", "search for sites and paths on the learned potential PET-OMAD-S v1.0.0, corrected to the DFT points so far, 3 runs (97 atoms): 154 to 326 s each on 8 vCPUs (Intel Xeon).", "PBEsol points that settle a minimum, and its search for lower states, in the DFT code, 3 runs (97 atoms): 596 to 1,084 s each on 16 vCPUs (AMD EPYC, AMD EPYC 9755, Intel Xeon 6975P-C).", "PBEsol points that settle a saddle, and its search for lower states, in the DFT code, 4 runs (97 atoms): 566 to 1,135 s each on 16 vCPUs (AMD EPYC 9755, Intel Xeon).", "PBEsol single point of a clean slab, with the search for lower states, in the DFT code (96 atoms): 382 s on 16 vCPUs (AMD EPYC).", "PBEsol states of a free atom in the DFT code (1 atoms): 11 s on 8 vCPUs (AMD EPYC).", "PBEsol single points for the adatom's vibrations in the DFT code, 6 runs (97 atoms): 306 to 631 s each on 16 vCPUs (Intel Xeon, Intel Xeon 6975P-C).", "r²SCAN+rVV10 single point of a clean slab, with the search for lower states, in the DFT code (96 atoms): 2,962 s on 16 vCPUs (AMD EPYC).", "r²SCAN+rVV10 states of a free atom in the DFT code (1 atoms): 40 s on 8 vCPUs (AMD EPYC).", "r²SCAN+rVV10 points that settle a minimum, and its search for lower states, in the DFT code, 3 runs (97 atoms): 891 to 1,573 s each on 32 vCPUs (AMD EPYC 9755, Intel Xeon).", "r²SCAN+rVV10 points that settle a saddle, and its search for lower states, in the DFT code, 4 runs (97 atoms): 1,031 to 2,033 s each on 32 vCPUs (AMD EPYC, AMD EPYC 9755, Intel Xeon).", "RPBE relaxation of a bulk metal in the DFT code (1 atoms): 8 s on 8 vCPUs (AMD EPYC).", "RPBE relaxation of a clean slab, 2 runs (96 atoms): 187 to 917 s each on 16 vCPUs (AMD EPYC).", "RPBE single point of a clean slab, with the search for lower states, in the DFT code (96 atoms): 1,098 s on 16 vCPUs (AMD EPYC).", "RPBE states of a free atom in the DFT code (1 atoms): 11 s on 8 vCPUs (AMD EPYC).", "RPBE points that settle a minimum, and its search for lower states, in the DFT code, 3 runs (97 atoms): 1,787 to 2,722 s each on 16 vCPUs (AMD EPYC 9755, Intel Xeon, Intel Xeon 6975P-C).", "RPBE points that settle a saddle, and its search for lower states, in the DFT code, 4 runs (97 atoms): 1,308 to 3,421 s each on 16 vCPUs (AMD EPYC 9755, Intel Xeon)."]}